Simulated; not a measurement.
{"formula": "NbRh3", "space_group": "Pm-3m", "property": "relaxed structure and ground state", "method": {"name": "PBE+D3", "program": "dft", "in_general": "The crystal is relaxed with density functional theory in a plane-wave PAW code, using PBE+D3, with spin. That is PBE, a GGA functional, with the D3(BJ) correction for dispersion forces. DFT starts from a learned potential's guess (PET-MAD or PET-OMat) where that lies near the starting structure, and from the starting structure too where the guess goes far. A few collinear magnetic orders are tried wherever a moment survives, and the relaxation keeps the starting symmetry unless such an order lowers it. All this is at 0 K, for perfectly ordered crystals, without zero-point energy, spin–orbit coupling or a Hubbard U."}, "structure": {"cell": {"a": 3.853}, "sites": [["Nb", "1a", 0, 0, 0], ["Rh", "3c", 0, 0.5, 0.5]], "relaxed_in": "PBE+D3", "starting_structure": "a measured one from the Crystallography Open Database", "before_relaxation": {"space_group": "Pm-3m", "cell": {"a": 3.857}, "sites": [["Nb", "1a", 0, 0, 0], ["Rh", "3c", 0, 0.5, 0.5]]}}, "values": {"volume_Å3_per_atom": 14.3, "density_g_per_cm3": 11.66, "formation_energy_eV_per_atom": -0.549, "band_gap_eV": 0.0, "magnetic_order": "none"}, "measured": ["Measured at an unlisted temperature: a = 3.857 Å (Transactions of the Metallurgical Society of AIME 230, 1250, 1964; COD 1539040). The relaxed volume is 0.3% smaller."], "notes_on_the_results": {"notes": ["Relaxed NbRh₃: space group Pm-3m, 4 atoms in the primitive cell, 14.30 Å³ per atom, 11.66 g/cm³", "Neighbours: Nb has 12 Rh at 2.72 Å [cuboctahedron]. Rh has 4 Nb at 2.72 Å and 8 Rh at 2.72 Å [cuboctahedron]. The shortest Nb–Nb distance is 3.85 Å.", "Formation energy: −0.549 eV per atom, from bcc Nb (space group Im-3m) and fcc Rh (space group Fm-3m).", "Magnetism: no moments. No lower state came from starting with parallel spins.", "Band gap (PBE+D3): none, so it is a metal. The density of states at the Fermi level, averaged over about 0.1 eV, is 0.53 per eV per atom."]}, "run_times": {"this_calculation": ["PBE+D3 single point, 4 runs (4 atoms): from 2 s (9×9×9 k-mesh, light settings) to 5 s (9×9×9 k-mesh, spin-polarised, light settings) on 4 vCPUs, summing to 14 s.", "PBE+D3 relaxation, 2 runs (4 atoms): 10 s (686 k-points, 5 steps) and 19 s (3,456 k-points, 4 steps) on 4 vCPUs.", "PBE+D3 single point with band energies (4 atoms, 686 k-points, bands at 140 k-points): 3 s on 4 vCPUs (AMD EPYC).", "s-dftd3, D3 dispersion energies at several volumes (4 atoms): 1 s on 4 vCPUs (AMD EPYC).", "Together these used 3.1 vCPU-minutes."]}}